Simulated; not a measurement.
{"formula": "Ba3Y2O6", "space_group": "Pbam", "property": "band gap", "method": {"name": "HSE06, without phonons or spin–orbit coupling, but for the values that name the coupling", "program": "dft", "known_error": "In our tests on 150 semiconductors to which it gave 1 to 4 eV, HSE06 missed the measured gap by 0.3 eV on average, and was up to about 1 eV too narrow in ionic ones."}, "notes": ["Coordinates of k are in the reciprocal axes of the conventional cell."], "structure": {"cell": {"a": 12.378, "b": 17.961, "c": 3.543}, "sites": [["Ba", "4g", 0.1087, 0.1537, 0], ["Ba", "4g", 0.1322, 0.5528, 0], ["Ba", "4g", 0.146, 0.7667, 0], ["Y", "4h", 0.1184, 0.361, 0.5], ["Y", "4h", 0.1276, 0.9588, 0.5], ["O", "2a", 0, 0, 0], ["O", "2d", 0, 0.5, 0.5], ["O", "4g", 0.0163, 0.3393, 0], ["O", "4g", 0.2486, 0.4161, 0], ["O", "4h", 0.0528, 0.8483, 0.5], ["O", "4h", 0.1994, 0.2575, 0.5], ["O", "4h", 0.21, 0.0665, 0.5]], "relaxed_in": "r²SCAN", "starting_structure": "a calculated one from the Alexandria database"}, "values": {"band_gap_eV": 4.0, "gap_type": "indirect", "valence_top_at": "zone-boundary point k = (0.5, 0.5, 0.5)", "conduction_bottom_at": "Γ", "least_direct_gap_eV": 4.24, "least_direct_gap_at": "Γ", "band_gap_with_spin_orbit_eV": 3.95}, "ground_state": {"method": "r²SCAN", "program": "dft", "energy_above_hull_meV_per_atom": 94, "band_gap_eV": 3.04, "magnetic_order": "none"}, "notes_on_the_results": {"notes": ["The gap with spin–orbit coupling is HSE06's, less the 0.05 eV that the coupling takes from the gap in r²SCAN on this structure.", "The remaining notes are on the crystal's structure and ground state.", "Another structure of this formula, one from the Materials Project in space group I4/mmm, lies 45 meV per atom below the crystal."]}, "run_times": {"this_property": ["HSE06 single point with band energies (44 atoms, 10 k-points, bands at 6 k-points): 63 s on 32 vCPUs (Intel Xeon).", "r²SCAN+SOC single point with band energies (44 atoms, 16 k-points, with a search for the band edges over many further k-points): 2.0 min on 16 vCPUs (Intel Xeon).", "Together these used 66 vCPU-minutes.", "Of these, the runs added for a study of the band edges with spin–orbit coupling (methods run: r²SCAN+SOC) used 33 vCPU-minutes.", "A calculation may also rest on runs that weren't added for it."]}}